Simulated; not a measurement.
{"formula": "NdYBr3", "space_group": "C2/m", "property": "relaxed structure and formation energy", "method": {"name": "r²SCAN+rVV10", "program": "our DFT code"}, "notes": ["A learned potential took the relaxation's first steps, and DFT finished it. No distortion of lower symmetry was looked for, except any that an order of spins or orbitals brings, so the crystal may be unstable against one.", "The hull is built from a list of measured and predicted phases of these elements, in the same method. Most of those were relaxed by a learned potential and then loosely by DFT, which in a few left the potential's cell as it was.", "A label such as Br1 counts that element's sites, in the structure's order.", "Our list of phases has no other structure of this formula, so none was compared.", "Nd is calculated as trivalent, with its 4f electrons held in the core, so their moment and levels are left out. Its PAW file is pslibrary's, regenerated with an added f projector that was set by agreement with VASP."], "caution": "Some of these results are doubtful; see the notes after them.", "structure": {"cell": {"a": 16.342, "b": 3.959, "c": 10.897, "beta": 118.89}, "sites": [["Nd", "4i", 0.137, 0, 0.2894], ["Y", "4i", 0.4169, 0, 0.0483], ["Br", "4i", 0.0521, 0, 0.7396], ["Br", "4i", 0.2267, 0, 0.114], ["Br", "4i", 0.3457, 0, 0.4859]], "relaxed_in": "r²SCAN+rVV10", "before_relaxation": {"source": "a calculated one from the Alexandria database", "space_group": "C2/m", "cell": {"a": 18.076, "b": 3.97, "c": 11.539, "beta": 123.12}, "sites": [["Nd", "4i", 0.1381, 0, 0.2866], ["Y", "4i", 0.4258, 0, 0.0425], ["Br", "4i", 0.039, 0, 0.7491], ["Br", "4i", 0.2146, 0, 0.1161], ["Br", "4i", 0.3377, 0, 0.4919]]}}, "values": {"formation_energy_eV_per_atom": -1.778, "energy_above_hull_meV_per_atom": 0, "band_gap_eV": 0.7, "gap_is_direct": false, "least_direct_gap_eV": 0.78, "density_g_per_cm3": 5.09, "volume_Å3_per_atom": 30.86, "magnetic_order_without_4f_moments": "none", "dimensions_of_bonding": 3, "is_polar": false, "nearest_neighbours_Å": {"Y–Br": 2.9, "Nd–Br": 2.92}, "neighbours": {"Nd": "5 Br at 2.92 to 3.05 Å", "Y": "5 Br (2 at 2.90, 2 at 2.92 and 1 at 3.51 Å) and 1 Y at 3.35 Å", "Br1": "2 Y at 2.90 Å and 1 Nd at 2.95 Å", "Br2": "1 Nd at 2.92 Å and 3 Y (2 at 2.92 and 1 at 3.51 Å)", "Br3": "3 Nd (1 at 3.03 and 2 at 3.05 Å)"}, "shortest_distances_of_other_pairs_Å": {"Nd–Y": 3.82, "Nd–Nd": 3.96}, "lowest_mixture_of_other_formulas": [{"formula": "Nd2Br3", "space_group": "C2/m", "share_of_atoms": 0.5, "formation_energy_eV_per_atom": -1.79, "structure_is_by_analogy": true}, {"formula": "Y2Br3", "space_group": "C2/m", "share_of_atoms": 0.5, "formation_energy_eV_per_atom": -1.764, "structure_is_from": "the Materials Project"}], "energy_above_that_mixture_meV_per_atom": -1}, "notes_on_the_results": {"notes": ["With a gap as narrow as this crystal's, r²SCAN+rVV10 can put the wrong valley lowest, as it does in Ge.", "Through its 5 Br, Nd shares edges with 2 Nd, and corners with 2 Nd (Nd–Br–Nd 81°) and 5 Y. Through its 5 Br, Y shares edges with 4 Y, and corners with 5 Nd.", "The crystal's strongest bonds, judged by their lengths, formed layers before its relaxation, and now form a three-dimensional network. A bond that joins them, Y–Br, has shortened from 4.34 to 3.51 Å.", "The formation energy is relative to double hcp Nd, hcp Y (ferromagnetic in r²SCAN+rVV10, unlike the real metal; the moments lower that metal by about 40 meV per Y atom) and solid Br₂.", "Holding 4f in the core leaves false steps in formation energy from one lanthanide to the next. The energy above the hull mostly cancels these steps. A frozen 4f shell overstates the lanthanides' contraction. In our r²SCAN tests against measured cells, insulators' volumes were typically 2% too large with Pr or Nd and 1 to 2% too small with Dy to Tm, against 0.5% too large with Y, La or Lu. Nd is really divalent in salts such as its diiodide, but is held trivalent here. This crystal's salt-forming anions can't take three electrons from each Nd, so it may really hold Nd²⁺, with another gap, volume and energy, or lie above a mixture that does.", "No moments survive from a start with parallel spins.", "The band gap is indirect, from a point near k = (0.05, 0.28, −0.07) to a point near k = (0, 0.4, 0). At their nearest, the two edges' k-points lie 0.20 Å⁻¹ apart. The least direct gap lies at a point near k = (0.07, 0.35, −0.05). Here k is in the reciprocal axes of the conventional cell."], "on_the_method": {"known_error": "On compounds with a large volume per atom in our tests, it missed measured formation enthalpies by 0.06 eV per atom and volumes by 1.7% on average. Its competing phases and elements may have used any of our builds. Put on one zero, their energies agreed within 0.13 meV per atom in nine of ten, but about one magnetic run in fifty ended in another state."}}, "run_times": {"relaxation_and_ground_state": ["The learned potential PET-OMat, first guess at the structure, which DFT may not use (10 atoms): 13 s on 4 vCPUs (AMD EPYC).", "Our DFT code, r²SCAN+rVV10 single point, 3 runs (10 atoms): from 10 s (144 k-points) to 23 s (160 k-points) on 4 vCPUs, summing to 54 s.", "Our DFT code, r²SCAN+rVV10 relaxation, 2 runs (10 atoms): 13 s (60 k-points, 2 steps) and 27 s (81 k-points, 9 steps) on 4 vCPUs.", "Our DFT code, r²SCAN+rVV10 single point with band energies, 3 runs (10 atoms, 81 k-points): from 15 s (bands at 133 k-points) to 35 s (bands at 57 k-points) on 4 vCPUs, summing to 66 s.", "Together these used 12 vCPU-minutes."]}}